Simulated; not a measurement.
{"formula": "EuPdP", "space_group": "P6_3/mmc", "property": "electric field gradients and quadrupole couplings", "method": {"name": "r²SCAN", "program": "dft", "known_error": "In our tests on 74 crystals, none a known magnet or with a U, 83 quadrupole couplings lay typically 10% from the measured ones, but small ones can be far off, and in four salts with nearly degenerate d orbitals Fe's Mössbauer splittings were mostly 1.6 to 3 times too large."}, "notes": ["The gradients are for atoms at rest. Vzz is the tensor's principal value of largest size. A coupling is the size of eQVzz/h, for the isotope's tabulated quadrupole moment Q (Stone, IAEA, INDC(NDS)-0833, 2021).", "Spin–orbit coupling is left out, which can move the gradients at and beside Eu. In our tests it moved some heavy elements' by next to nothing, and Bi's in Bi₂Se₃ by over half.", "We haven't compared a gradient at Eu with measurement, so the known error doesn't cover it.", "The gradients are those of the magnetic state, whose order, uneven filling of the orbitals or slight distortion can give a site a gradient or an asymmetry that the structure's symmetry forbids. Where it makes a site's atoms differ, the largest is given. An NQR line leaves out the hyperfine field of that order, which would split it.", "The remaining notes are on the crystal's structure and ground state.", "r²SCAN puts Eu's filled 4f levels too high, which narrows the gap of a compound of divalent Eu or closes it, and its volume can be 5% too small. It also binds trivalent Eu too weakly, by about 0.6 eV for each Eu atom beyond its usual error, in our test against measurement.", "r²SCAN can choose the wrong magnetic order in a metal."], "caution": "Some of these results are doubtful; see the notes after them.", "values": {"sites": {"Eu": {"Vzz_1e21_V_per_m2": -2.68, "asymmetry": 0.0, "Vzz_axis": "along c", "isotope": "151Eu", "quadrupole_coupling_size_MHz": 58.4, "highest_NQR_line_MHz": 17.5}, "Pd": {"Vzz_1e21_V_per_m2": null}, "P": {"Vzz_1e21_V_per_m2": -4.38, "asymmetry": 0.0}}}, "structure": {"cell": {"a": 4.145, "c": 8.327}, "sites": [["Eu", "2a", 0, 0, 0], ["Pd", "2c", "1/3", "2/3", 0.25], ["P", "2d", "1/3", "2/3", 0.75]], "relaxed_in": "r²SCAN", "starting_structure": "a calculated one from the Materials Project"}, "ground_state": {"method": "r²SCAN", "program": "dft", "energy_above_hull_meV_per_atom": 0, "magnetic_order": "ferromagnetic", "kind_of_order_is_decided_in_this_method": false}, "notes_on_the_results": {"notes": ["In 10²¹ V/m², Vzz comes out as +11.2 (asymmetry 0.00) at Pd. That isn't given as a value, since it's what is left of large parts that cancel, on which our codes have disagreed.", "At P, a coarser mesh of k-points may change the gradient by up to a quarter, or by 0.04 × 10²¹ V/m² where it is small.", "The remaining notes are on the crystal's structure and ground state.", "Learned potentials relaxed some other structures of this formula and put them higher, and DFT didn't calculate them, so one may still be lower.", "The magnetic order is undecided, since the lowest states are too close to rank with confidence."]}, "run_times": {"this_property": ["r²SCAN single point with electric field gradients, 2 runs (6 atoms, spin-polarised): 22 s (1,800 k-points) and 44 s (4,000 k-points) on 16 vCPUs (AMD EPYC)."]}}